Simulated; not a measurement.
{"formula": "SrPt", "space_group": "Pnma", "property": "optical response and colour of a metal", "method": {"name": "r²SCAN", "program": "dft", "known_error": "In our tests on 21 metals, its reflectance near 633 nm missed the measured one by 4 percentage points in the median, but by 19 to 28 in copper, TiN and AuAl₂, and in an earlier test by 38 in VN."}, "notes": ["The spectrum is that of independent particles, without local fields or spin–orbit coupling. The free electrons' damping isn't calculated, but taken as 0.1 eV. The transitions between bands are smeared by 0.1 eV, and their lifetimes, which would smooth peaks and dips, are left out.", "A reflectance is a flat surface's at normal incidence, and the colour is that of its mirror reflection in daylight. They and ε are means over polarisations. The film is free-standing and has that mean ε, and the sunlight is AM1.5G. The sphere is far smaller than the wavelength, and a value for a range is a mean over photon energy."], "caution": "Some of these results are doubtful; see the notes after them.", "structure": {"cell": {"a": 7.938, "b": 4.492, "c": 5.929}, "sites": [["Sr", "4c", 0.1808, 0.25, 0.1257], ["Pt", "4c", 0.0364, 0.25, 0.6246]], "relaxed_in": "r²SCAN", "starting_structure": "a calculated one from the Alexandria database"}, "values": {"unscreened_plasma_energy_of_free_electrons_eV": null, "polarisation_of_plasmon_and_onset": "none, as they are those of the mean ε", "lowest_plasmon_eV": null, "interband_onset_eV": 0.34, "reflectance_percent": {"450 nm": 44, "550 nm": 43, "633 nm": 46, "650 nm": 46}, "permittivity_at_633_nm": {"ε1": 2.0, "ε2": 13}, "interband_ε2": {"0.5 eV": 20, "0.75 eV": 38, "1 eV": 28, "1.25 eV": 24, "1.5 eV": 18, "2 eV": 12, "3 eV": 11, "5 eV": 5.3}, "colour_CIELAB": {"L*": 71, "a*": 4, "b*": -1, "C*": 4}, "sunlight_absorbed_by_an_opaque_piece_percent": 52, "daylight_through_a_10_nm_film_percent": 37, "width_of_hyperbolic_range_eV": 0.0, "absorption_of_a_small_sphere_in_water_um2_per_um3": {"400 to 700 nm": 16, "700 to 1350 nm": 5.0}, "mean_interband_ε2_from_800_to_2500_nm": 28}, "ground_state": {"method": "r²SCAN", "program": "dft", "energy_above_hull_meV_per_atom": 41, "magnetic_order": "none"}, "notes_on_the_results": {"notes": ["In this method it is a semimetal, whose few free carriers depend on how the Fermi level is smeared. Their plasma energy comes out about 0.8 eV (0.9 along a, 0.8 along b and 0.9 along c), which is too rough to count as a value, and the plasmon gets none either.", "Up to 8 eV, the mean ε₂ of the transitions between bands has a local peak of 38 at 0.8 eV. It first reaches 1 at 0.34 eV.", "At 633 nm, by axis, ε is 7.2 + 11i along a, −7.7 + 16i along b and 6.6 + 11i along c. Depending on the polarisation, it reflects 38% along a, 61% along b and 38% along c, a contrast of 24 points by the unrounded values.", "The absorption of a small sphere of it in water has no strong, clear peak between 0.5 and 5 eV, but rises to 98 μm² per μm³ by 5 eV. The sphere's plasmon needs ε₁ near −3.5 and a small ε₂.", "From 1.30 eV to 4.48 eV, ε₁ is negative for one polarisation and positive for another, and that is the widest of several such stretches. But to count as hyperbolic it has to be larger in size than ε₂ in both, and no such range is 0.05 eV wide. Within that stretch it comes nearest at 2.00 eV, where ε is 7.2 + 11i along a, −7.3 + 15i along b and 6.7 + 11i along c.", "The remaining notes are on the crystal's structure and ground state.", "The crystal lies 41 meV per atom above another structure of this formula, one built by analogy with a form of BaPt, in space group P6_3/mmc.", "The ground state's bands, in r²SCAN, touch or overlap only slightly, and that functional can close a real gap."]}, "run_times": {"this_property": ["r²SCAN single point with independent-particle optics (8 atoms, 280 k-points, 140-point k-mesh for the optics, 156 bands, k·p interpolation between the k-points): 2.3 min on 4 vCPUs (Intel Xeon)."]}}